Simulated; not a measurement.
{"formula": "Ga3AlP4", "space_group": "P-43m", "property": "a dopant's or impurity's charge states, levels and formation energy", "of": {"defect": "Mg on Ga's site"}, "series": ["Guests on Ga's site in Ga3AlP4 (P-43m)", "Mg on Ga's site in different crystals"], "results": {"r²SCAN": {"method": {"name": "r²SCAN supercell at one k-point, searched from several starting structures in PBEsol, corrected for its size, and set against HSE06's band edges, with the energies of the states that are stable or nearly so from a larger supercell of 96 atoms", "program": "VASP 6.6.1 for the supercells and the alignment of the band edges, and our DFT code for the host's permittivities, gap in HSE06 and competing phases, with our own scripts for the search, the relaxations and the size correction", "known_error": "As it's run here, 23 levels of single acceptors were 0.20 eV from measured ones on average, or 48% of their mean depth, and mostly too deep. It gave no value for 1 more, which may be the harder ones. The tests of the method as it's run here weren't blind: the calculation, and our rules for which values count, were refined after results on those cases had been seen, though nothing was fitted to them. With earlier builds and no larger supercell, a blind test missed our pass mark on 15 acceptors, whose depths were 0.20 eV from measured ones on average (75% of the mean depth), and mostly too large. Formation energies were checked only for 8 interstitial 3d metals in Si, and were 0.43 eV (16%) from measured ones on average, and mostly too low.", "formation_energies": "They are VASP's, all raised by 0.02 eV, which is our DFT code's difference from it on single points at a charge of −1, each with its own elements. That is because VASP's PAW files here are lighter."}, "values": {"host_band_gap_in_HSE06_eV": 2.29, "stable_charges": [0, -1], "transition_levels": [{"charges": "0/-1", "rests_on": "a hydrogen-like model with r²SCAN's band mass", "above_valence_band_eV": 0.08, "below_conduction_band_eV": 2.21, "kind": "shallow acceptor"}], "formation_energy_with_fermi_level_at_valence_band_top_eV": {"0": 1.58, "-1": 1.65}, "formation_energy_with_fermi_level_in_mid_gap_eV": 0.51, "growth_for_these_energies": {"favours_the_defect": "most", "chemical_potentials_from_elements_at_0_K_eV": {"Mg": -1.25, "Ga": -0.86}, "in_equilibrium_with": ["solid MgP₄ from the Materials Project", "solid GaP from the Materials Project", "solid Mg₃P₂ from the Materials Project"]}}, "bader_charges": {"method": "Bader's partition of r²SCAN's density in our DFT code, on VASP's structures and spins, in units of e. They are usually much smaller than formal charges.", "by_the_cell's_charge": {"−1": {"guest": 1.61, "atom_that_it_replaces": 0.92, "nearest_neighbours": [{"element": "P", "count": 4, "mean_charge": -1.52, "in_the_perfect_crystal": -1.24}]}}}, "second_code": {"method": "Our DFT code repeated the stable states in r²SCAN as single points on VASP's structures and spins, with its own PAW files and its own energies of the elements. It then searched each for a lower electronic state, with the spin free and the atoms held. The structures, the band edges, any change in a larger supercell and any hydrogen-like estimate are taken from the first calculation, so those aren't checked.", "formation_energy_from_the_elements_in_mid_gap": {"VASP_eV": 0.11, "dft_eV": 0.12, "difference_as_percent": 14.8}, "search_by_charge": {"−1": "It found no state more than 0.05 eV lower."}}}, "HSE06": {"method": {"name": "HSE06 supercell at one k-point, with the atoms relaxed from where r²SCAN left them after a search in PBEsol, and corrected for its size, with r²SCAN's changes of energy in a larger supercell of 96 atoms", "program": "Our DFT code, after the semilocal runs in VASP 6.6.1, with our own scripts for the search, the relaxations and the size correction", "known_error": "As it's run here, 22 levels of single acceptors were 0.12 eV from measured ones on average, or 29% of their mean depth. It gave no value for 2 more, which may be the harder ones. The tests of the method as it's run here weren't blind: the calculation, and our rules for which values count, were refined after results on those cases had been seen, though nothing was fitted to them."}, "values": {"host_band_gap_eV": 2.29, "stable_charges": [0, -1], "transition_levels": [{"charges": "0/-1", "rests_on": "a hydrogen-like model with r²SCAN's band mass", "above_valence_band_eV": 0.08, "below_conduction_band_eV": 2.21, "kind": "shallow acceptor"}]}}, "DD-RSH-CAM": {"method": {"name": "DD-RSH-CAM supercell at one k-point, with the atoms relaxed from where r²SCAN left them after a search in PBEsol, and corrected for its size, with r²SCAN's changes of energy in a larger supercell of 96 atoms", "program": "Our DFT code, after the semilocal runs in VASP 6.6.1, with our own scripts for the search, the relaxations and the size correction", "known_error": "As it's run here, 20 levels of single acceptors were 0.53 eV from measured ones on average, or 122% of their mean depth, and mostly too deep. We count that as a miss. It gave no value for 4 more, which may be the harder ones. The tests of the method as it's run here weren't blind: the calculation, and our rules for which values count, were refined after results on those cases had been seen, though nothing was fitted to them."}, "values": {"host_band_gap_eV": 2.37, "stable_charges": [0, -1], "transition_levels": [{"charges": "0/-1", "rests_on": "a hydrogen-like model with r²SCAN's band mass", "above_valence_band_eV": 0.08, "below_conduction_band_eV": 2.3, "kind": "shallow acceptor"}]}}}, "agreement": "The functionals r²SCAN, HSE06 and DD-RSH-CAM agree that this defect can turn negative (an acceptor level), and that it is stable at a charge of 0 and −1. A level counts here however deep it is, and needn't dope the crystal. The one level that can be compared is (0/−1): r²SCAN, HSE06 and DD-RSH-CAM make it shallow by the same hydrogen-like model, and differ by under 1% of the gap. These results aren't independent: the hybrids start from r²SCAN's structures and spins, or from each other's, and try no other charge, and r²SCAN takes HSE06's band edges.", "formation_energy_from_the_elements_in_mid_gap": {"about": "The guest comes from its element at 0 K, and any atom that it replaces returns to its own, so no compound limits their chemical potentials. The Fermi level is in the middle of HSE06's gap, and each method has its own lowest charge there. The elements have r²SCAN's structures and magnetic orders in each method, but for weak moments and moves worth under 0.05 eV, and any change that r²SCAN found in a larger supercell is added in each. Unless it's noted otherwise, the r²SCAN and rev-vdW-DF2 values are VASP's, shifted by our DFT code's difference from it on single points in r²SCAN. The HSE06 value comes from the same code and supercells as its levels, with no dispersion forces. The rev-vdW-DF2 value comes from single points in VASP on r²SCAN's structures and spins, at each charge within 0.5 eV of the lowest in r²SCAN. HSE06's and rev-vdW-DF2's formation energies haven't been checked against measurements.", "r²SCAN": {"program": "VASP, shifted towards our DFT code", "charge": -1, "energy_eV": 0.12}, "HSE06": {"program": "our DFT code", "charge": -1, "energy_eV": 0.25, "by_charge_with_fermi_level_at_valence_band_top_eV": {"−1": 1.39}}, "rev-vdW-DF2": {"program": "VASP, shifted towards our DFT code", "charge": -1, "energy_eV": 0.07}, "agreement": {"on_the_sign": "too near zero to tell", "spread_eV": 0.18, "spread_as_percent_of_the_mean_size": 123}}, "explaining_quantities": {"about": "These are for the first supercell, and the charges that came out stable, except those whose energy is only an estimate. Each functional relaxes from the last one's structure, and stops once it's predicted to gain under 8 meV more (16 in r²SCAN, after its first step), so distances may be a few hundredths of an Å off its own minimum, or still the last one's. One k-point can split bonds that should be equal, by as much as 6% for a soft centre in a narrow gap, and so a splitting of that size doesn't show a real distortion. A guest's move off its site may be false too. Orbitals are Kohn–Sham ones at the supercell's one k-point, which misses the band edges, and count from that functional's own valence-band top with no correction for the cell's charge, so they aren't transition levels. The nearest atoms needn't all be bonded.", "host_band_edges_on_r²SCAN's_structure_with_the_mean_potentials_aligned": {"r²SCAN": {"valence_band_top_eV": 0.0, "conduction_band_bottom_eV": 1.89}, "HSE06": {"valence_band_top_eV": -0.26, "conduction_band_bottom_eV": 2.03}}, "host_static_permittivity_in_r²SCAN_principal_values": [10.9, 10.9, 10.9], "r²SCAN": {"moments_and_shares": "within VASP's atomic spheres", "nearest_atoms_of_the_replaced_atom_Å": {"P": [2.36, 2.36, 2.36, 2.36]}, "by_charge": {"-1": {"no_atom_moved_in_this_functional": true, "nearest_atoms_Å": {"P": [2.46, 2.46, 2.46, 2.46]}, "guest_off_its_site_Å": 0.0, "largest_move_of_a_host_atom_Å": 0.1, "the_cell's_moment_μB": 0, "highest_filled_orbital": {"eV": -0.41, "percent_on_the_guest": 2}, "lowest_empty_orbital": {"eV": 2.18, "percent_on_the_guest": 1}}}}, "HSE06": {"moments_and_shares": "Hirshfeld's and Voronoi's, in our DFT code", "nearest_atoms_of_the_replaced_atom_Å": {"P": [2.36, 2.36, 2.36, 2.36]}, "by_charge": {"-1": {"no_atom_moved_in_this_functional": true, "nearest_atoms_Å": {"P": [2.46, 2.46, 2.46, 2.46]}, "guest_off_its_site_Å": 0.0, "largest_move_of_a_host_atom_Å": 0.1, "the_cell's_moment_μB": 0, "highest_filled_orbital": {"eV": -0.45, "percent_on_the_guest": 4}, "lowest_empty_orbital": {"eV": 2.6, "percent_on_the_guest": 1}}}}, "DD-RSH-CAM": {"moments_and_shares": "Hirshfeld's and Voronoi's, in our DFT code", "nearest_atoms_of_the_replaced_atom_Å": {"P": [2.37, 2.37, 2.37, 2.37]}, "by_charge": {"-1": {"no_atom_moved_in_this_functional": true, "nearest_atoms_Å": {"P": [2.46, 2.46, 2.46, 2.46]}, "guest_off_its_site_Å": 0.0, "largest_move_of_a_host_atom_Å": 0.1, "the_cell's_moment_μB": 0, "highest_filled_orbital": {"eV": -0.43, "percent_on_the_guest": 5}, "lowest_empty_orbital": {"eV": 2.72, "percent_on_the_guest": 1}}}}}, "structure": {"host": {"relaxed_in": "r²SCAN", "relaxed_by": "our DFT code", "cell": {"a": 5.459}, "sites": [["Ga", "3c", 0, 0.5, 0.5], ["Al", "1a", 0, 0, 0], ["P", "4e", 0.25, 0.25, 0.25]], "starting_structure": "an ordered model of a disordered alloy, made by putting other elements into a structure from the Materials Project or the Crystallography Open Database and relaxing it with the learned potential PET-OMat"}, "defect_in_r²SCAN": {"supercell_vectors_Å": [[-5.459, -5.459, 5.459], [-5.459, 5.459, 5.459], [-5.459, 0.0, -10.919]], "the_16_nearest_atoms_from_the_guest_by_charge_Å": {"-1": [["P", 1.41, -1.43, -1.41], ["P", 1.42, 1.42, 1.42], ["P", -1.41, 1.42, -1.42], ["P", -1.41, -1.44, 1.41], ["Ga", -2.74, -0.04, 2.73], ["Ga", 2.74, -0.04, -2.73], ["Ga", -2.74, 2.73, -0.02], ["Ga", 2.74, 2.74, 0.02], ["Ga", 2.74, 0.02, 2.74], ["Ga", -2.73, 0.02, -2.74], ["Al", 0.02, 2.74, 2.74], ["Al", -0.02, 2.74, -2.74], ["Ga", -2.74, -2.76, 0.03], ["Ga", 2.74, -2.76, -0.03], ["Al", 0.03, -2.76, -2.74], ["Al", -0.03, -2.76, 2.74]]}}}, "notes": {"on all the methods": ["Charges from +3 to −1 were calculated, in a supercell of 48 atoms whose images lie 9.5 Å apart. There, at one mean-value k-point, away from Γ, VASP relaxed 22 defect structures with PBEsol, and then, with r²SCAN, the best at each charge that the defect held. A relaxation stops, often at its first step in the second functional, once it is predicted to gain under 4 meV more in the first or 8 meV in the second (16 after its first step), and that gain is counted. One that runs out of steps may have up to 50 meV left. The size correction (after Kumagai and Oba) uses a static permittivity of 10.9. Of the structures in PBEsol, 4 began from random distortions, at a charge of −1. Where PBEsol left other forms near the best there, the lowest few were relaxed in r²SCAN too. Last, one in PBEsol began from the best structure of a nearby charge. That stage found no clearly lower state that is counted.", "Only the nearest neighbours are listed, so longer bonds may be left out.", "Every value leaves out spin–orbit coupling, which in r²SCAN narrows the host's gap by 0.02 eV (1%).", "The host was relaxed with its symmetry kept. On a coarser k-mesh that both codes took, VASP's gap with the supercell's PAW files differs from our DFT code's in HSE06 by +0.000 eV (+0.0%), and in DD-RSH-CAM by +0.007 eV (+0.3%).", "DD-RSH-CAM's share of exact exchange comes from the electronic permittivity in r²SCAN, and wasn't made self-consistent. Fitted to the screening in the random-phase approximation on r²SCAN's bands, its inverse range is 1.25 Å⁻¹.", "The search can still miss a lower structure. In 91 settled defects of a random sample, twelve further random starting structures at each charge that they held lowered the least energy at some Fermi level by over 0.1 eV in 11, in r²SCAN's first supercell. The median of those falls was 0.4 eV (17% of the gap), and the largest 1.9 eV. Counting unstable charges too, 27 of 424 states fell by over 0.1 eV. This record's values include no such further random structures.", "To scale any error here, 0.1 eV is 4.4% of this crystal's gap in HSE06. The tests and other runs of ours that the methods' notes cite mostly used earlier builds of the programs."], "on r²SCAN": ["Aligned by the mean electrostatic potential, HSE06's valence-band top lies 0.26 eV below r²SCAN's, and its conduction-band bottom 0.14 eV above r²SCAN's, whose gap is 1.89 eV with the supercell's settings. Unless it is said below, a deep level stays put while those edges move, so its depth changes by that edge's shift.", "With r²SCAN, VASP also relaxed the states that are stable or nearly so in a larger supercell, of 96 atoms whose images lie 13.4 Å apart, and corrected them likewise. That changed their energies by +0.02 eV at −1. The results include those changes, while the structures are the first cell's. Any other charge takes the change of the nearest one that was repeated. Counting from the valence-band top, the first cell alone gave (0/−1) shallow, about 0.076 eV from the valence-band top by a hydrogen-like model.", "The level (0/−1) is shallow: no deeper state of its hole was found by a search that began in PBEsol, and a hydrogen-like model with a calculated band mass of 0.67 free-electron masses binds it by roughly 0.076 eV.", "At a charge of −1, it has 4 P at 2.46 Å, where Ga had 4 P at 2.36 Å.", "These energies put the crystal 3 meV per atom above its competing phases of other formulas, which is within the functional's error, so it is taken as level with them, which narrows the chemical potentials' range or fixes them.", "With the Fermi level at the valence-band top, the formation energy is 3.67 eV at a charge of +2 and 2.91 eV at +1. By these runs those charges are never stable, and in a larger cell the defect may not keep them.", "With the Fermi level less than 0.63 eV below the conduction-band bottom its energy is below zero, so it would form until it had pushed the Fermi level back.", "The chemical potentials rest on energies at 0 K in r²SCAN, by our DFT code, of the elements, the host and any competing phases, each relaxed within its symmetry and searched for lower magnetic states in small cells. Those phases were picked from lists of known and predicted crystals by earlier calculations and learned potentials' estimates, so one may have been missed. Unmeasured cells that seem to be only the host with a little of the guest weren't counted."], "on HSE06": ["Our DFT code then relaxed the perfect cell and four of the defect's structures in HSE06, on the same lattice. The perfect cell's atoms hardly moved. The valence-band top and the gap of 2.29 eV are HSE06's by our DFT code for the crystal's own cell, whose atoms were relaxed likewise, but on a k-mesh and with its symmetry kept. That hardly changed the gap.", "At each structure's end our DFT code searched for a lower electronic state, with the net spin free. The atoms were held in that search, so it can miss a state that is lower only once they have moved. For the states that count it found none more than 0.03 eV lower.", "With r²SCAN, VASP also relaxed the states that are stable or nearly so in a larger supercell, of 96 atoms whose images lie 13.4 Å apart, and corrected them likewise. That changed their energies by +0.02 eV at −1. HSE06 wasn't run in that cell, and its energies at those charges are given the same changes. Any other charge takes the change of the nearest one that was repeated.", "As the Fermi level rises through the gap, the defect's charge goes from 0 to −1. (0/−1) is shallow: no deeper state of its hole was found, and a hydrogen-like model with a calculated band mass of 0.67 free-electron masses binds it by roughly 0.076 eV. No positive state was found to be stable in the gap.", "Counting from the valence-band top, the study from r²SCAN's energies, in the same gap, has (0/−1) shallow, about 0.076 eV from the valence-band top by a hydrogen-like model.", "At a charge of −1, it has 4 P at 2.46 Å, where Ga had 4 P at 2.36 Å.", "The defect's own relaxation in HSE06 gained 0.01 eV at +2, 0.02 eV at +1, 0.01 eV at 0 and 0.00 eV at −1.", "A shallow level's depth isn't the hybrid's own, since the model takes the mass and permittivity that the study in r²SCAN used."], "on DD-RSH-CAM": ["Our DFT code then relaxed the perfect cell and four of the defect's structures in DD-RSH-CAM, on the same lattice. The perfect cell's atoms moved by up to 0.01 Å, which gained 0.01 eV, and the defect's structures were given the same moves beforehand. The valence-band top and the gap of 2.38 eV are DD-RSH-CAM's by our DFT code for the crystal's own cell, whose atoms were relaxed likewise, but on a k-mesh and with its symmetry kept. That widened the gap by 0.01 eV. DD-RSH-CAM's share of exact exchange falls from 100% at short range to 11% at long range, which is the inverse of the crystal's electronic permittivity, and is half way between at 0.4 Å.", "At each structure's end our DFT code searched for a lower electronic state, with the net spin free. The atoms were held in that search, so it can miss a state that is lower only once they have moved. For the states that count it found none more than 0.03 eV lower.", "With r²SCAN, VASP also relaxed the states that are stable or nearly so in a larger supercell, of 96 atoms whose images lie 13.4 Å apart, and corrected them likewise. That changed their energies by +0.02 eV at −1. DD-RSH-CAM wasn't run in that cell, and its energies at those charges are given the same changes. Any other charge takes the change of the nearest one that was repeated.", "As the Fermi level rises through the gap, the defect's charge goes from 0 to −1. (0/−1) is shallow: no deeper state of its hole was found, and a hydrogen-like model with a calculated band mass of 0.67 free-electron masses binds it by roughly 0.076 eV. No positive state was found to be stable in the gap.", "Counting from the valence-band top, the study from r²SCAN's energies, in HSE06's gap of 2.3 eV, has (0/−1) shallow, about 0.076 eV from the valence-band top by a hydrogen-like model.", "At a charge of −1, it has 4 P at 2.46 Å, where Ga had 4 P at 2.37 Å.", "The defect's own relaxation in DD-RSH-CAM gained 0.01 eV at +2, 0.01 eV at +1, 0.01 eV at 0 and 0.00 eV at −1.", "A shallow level's depth isn't the hybrid's own, since the model takes the mass and permittivity that the study in r²SCAN used."]}, "run_times": ["HSE06 single point, with a search for lower states, in our DFT code (48 atoms): 96 s on 8 vCPUs (AMD EPYC).", "HSE06 relaxation, with a search for lower states, in our DFT code, 5 runs (48 atoms): 35 to 353 s each on 8 vCPUs (AMD EPYC, Intel Xeon).", "HSE06 band edges of the host in our DFT code (8 atoms): 6 s on 16 vCPUs (AMD EPYC).", "HSE06 relaxation of the host's own cell in our DFT code (8 atoms): 9 s on 8 vCPUs (AMD EPYC).", "HSE06 band edges of the host in our DFT code (8 atoms): 7 s on 8 vCPUs (AMD EPYC).", "DD-RSH-CAM single point, with a search for lower states, in our DFT code (48 atoms): 88 s on 8 vCPUs (AMD EPYC).", "DD-RSH-CAM relaxation, with a search for lower states, in our DFT code, 5 runs (48 atoms): 55 to 418 s each on 8 vCPUs (AMD EPYC, Intel Xeon).", "DD-RSH-CAM band edges of the host in our DFT code (8 atoms): 7 s on 16 vCPUs (AMD EPYC).", "DD-RSH-CAM relaxation of the host's own cell in our DFT code (8 atoms): 35 s on 8 vCPUs (Intel Xeon).", "DD-RSH-CAM band edges of the host in our DFT code (8 atoms): 15 s on 8 vCPUs (AMD EPYC).", "HSE06 single point of a reference in our DFT code, 2 runs (2 to 4 atoms): 17 to 23 s each on 8 vCPUs (AMD EPYC).", "r²SCAN single point, with a search for lower states, in our DFT code, 2 runs (48 atoms): 27 to 35 s each on 8 vCPUs (AMD EPYC, Intel Xeon).", "r²SCAN single point of a reference in our DFT code, 2 runs (2 to 4 atoms): 6 s each on 8 vCPUs (AMD EPYC, Intel Xeon)."]}